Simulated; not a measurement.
{"formula": "Sr2VMoO6", "space_group": "Cmme", "property": "infrared spectrum", "method": {"name": "r²SCAN+U (U = 1 eV on V and 2.7 eV on Mo), from the harmonic vibrations at Γ and the Born charges, with those charges from Berry phases, and with the electronic permittivity in PBEsol+U (U = 4.38 eV on Mo and 2.4 eV on V)", "program": "our DFT code", "known_error": "In our tests of r²SCAN on 200 measured infrared and Raman lines of 41 crystals, half of the frequencies were within 1.6% and nine in ten within 7%, soft ones worst, but no intensity was compared with a measurement; none of those tests was on a magnet."}, "notes": ["By symmetry, the optical modes are 6Ag + 4B1g + 7B2g + 7B3g, seen in Raman spectra alone; 11B1u + 10B2u + 8B3u, seen in infrared spectra alone; and 4Au, seen in neither.", "Only a few kinds of bond are examined in naming a mode's motion, so it may also stretch others.", "The magnetic order has less symmetry than the atoms, and the modes are averaged over its domains, so any splitting that it causes is left out.", "The lines are at their harmonic, transverse frequencies, and a negative one is imaginary. Stability away from Γ wasn't calculated. Intensities are areas, averaged over directions and for a mole of the formula as it's written. A relative one has the largest as 100, and is null where symmetry forbids the line. Brackets give the direction of the field that is absorbed. Only the main shares of the kinetic energy are given.", "The remaining notes are on the crystal's structure and ground state.", "In r²SCAN+U, our DFT code puts Mo₂O₃, of which our lists have no measured sample, 0.2 eV per Mo below a mixture of Mo and MoO₂, with the metal at its fitted energy. VASP, whose U acts on other orbitals, puts it 0.1 eV above. So the energy of a reaction in which trivalent Mo changes its valence is unsure by a few tenths of an eV per Mo, which can bear on the energy above the hull.", "The gap in r²SCAN+U may be too narrow, but a U on Mo or W can also open a gap in a crystal that is really a metal.", "r²SCAN+U can choose the wrong magnetic order, or give one to a crystal that really has none.", "A U can give moments to a compound with one d electron that really has none, as it does the metal SrVO₃, and VO₂, whose ions really pair.", "With a U, an order of the d orbitals can distort a crystal far more than it really does."], "caution": "Some of these results are doubtful; see the notes after them.", "structure": {"cell": {"a": 7.884, "b": 7.928, "c": 7.79}, "sites": [["Sr", "8n", 0.2499, 0.25, 0.2309], ["V", "4c", 0, 0, 0], ["Mo", "4d", 0, 0, 0.5], ["O", "4a", 0.25, 0, 0], ["O", "4b", 0.25, 0, 0.5], ["O", "4g", 0, 0.25, 0.5328], ["O", "4g", 0, 0.25, 0.9793], ["O", "8m", 0, 0.0237, 0.2395]], "relaxed_in": "r²SCAN+U (U = 1 eV on V and 2.7 eV on Mo)", "starting_structure": "a calculated one from the Materials Project"}, "values": {"infrared_active_lines": 29, "strongest_line_cm-1": null, "as_calculated_for_the_unstable_structure": {"strongest_line_cm-1": 307, "its_intensity_km_per_mol": 2030, "total_intensity_km_per_mol": 17535, "highest_polar_longitudinal_frequency_cm-1": 721, "lines": [{"frequency_cm-1": -2533, "symmetry": "B3g", "relative_intensity": null, "raman_active": true, "kinetic_energy": "O 100%", "motion": "stretches Mo–O"}, {"frequency_cm-1": -61, "symmetry": "B2g", "relative_intensity": null, "raman_active": true, "kinetic_energy": "O 97%"}, {"frequency_cm-1": 45, "symmetry": "B1g", "relative_intensity": null, "raman_active": true, "kinetic_energy": "O 99%"}, {"frequency_cm-1": 92, "symmetry": "B2g", "relative_intensity": null, "raman_active": true, "kinetic_energy": "Sr 58%, O 42%"}, {"frequency_cm-1": 100, "symmetry": "B3u (∥ a)", "relative_intensity": 0, "raman_active": false, "kinetic_energy": "Sr 87%"}, {"frequency_cm-1": 109, "symmetry": "B3g", "relative_intensity": null, "raman_active": true, "kinetic_energy": "Sr 100%"}, {"frequency_cm-1": 114, "symmetry": "B2u (∥ b)", "relative_intensity": 22, "raman_active": false, "kinetic_energy": "Mo 40%, Sr 27%, O 22%"}, {"frequency_cm-1": 116, "symmetry": "Au", "relative_intensity": null, "raman_active": false, "kinetic_energy": "Sr 92%"}, {"frequency_cm-1": 118, "symmetry": "B1u (∥ c)", "relative_intensity": 0, "raman_active": false, "kinetic_energy": "Sr 90%"}, {"frequency_cm-1": 127, "symmetry": "B3u (∥ a)", "relative_intensity": 12, "raman_active": false, "kinetic_energy": "Sr 40%, Mo 39%, O 16%"}, {"frequency_cm-1": 128, "symmetry": "Ag", "relative_intensity": null, "raman_active": true, "kinetic_energy": "O 97%"}, {"frequency_cm-1": 135, "symmetry": "B1g", "relative_intensity": null, "raman_active": true, "kinetic_energy": "Sr 99%"}, {"frequency_cm-1": 138, "symmetry": "B2g", "relative_intensity": null, "raman_active": true, "kinetic_energy": "Sr 67%, O 33%"}, {"frequency_cm-1": 141, "symmetry": "Ag", "relative_intensity": null, "raman_active": true, "kinetic_energy": "Sr 98%"}, {"frequency_cm-1": 141, "symmetry": "B1u (∥ c)", "relative_intensity": 14, "raman_active": false, "kinetic_energy": "Sr 57%, O 20%, Mo 19%"}, {"frequency_cm-1": 150, "symmetry": "B2g", "relative_intensity": null, "raman_active": true, "kinetic_energy": "Sr 71%, O 29%"}, {"frequency_cm-1": 168, "symmetry": "Ag", "relative_intensity": null, "raman_active": true, "kinetic_energy": "Sr 97%"}, {"frequency_cm-1": 169, "symmetry": "B2u (∥ b)", "relative_intensity": 1, "raman_active": false, "kinetic_energy": "V 47%, Sr 30%, O 21%"}, {"frequency_cm-1": 179, "symmetry": "B3u (∥ a)", "relative_intensity": 5, "raman_active": false, "kinetic_energy": "V 43%, Sr 30%, O 25%"}, {"frequency_cm-1": 182, "symmetry": "B2u (∥ b)", "relative_intensity": 3, "raman_active": false, "kinetic_energy": "Mo 61%, V 29%"}, {"frequency_cm-1": 246, "symmetry": "B2u (∥ b)", "relative_intensity": 88, "raman_active": false, "kinetic_energy": "O 69%, V 21%", "motion": "stretches V–O"}, {"frequency_cm-1": 261, "symmetry": "B1u (∥ c)", "relative_intensity": 2, "raman_active": false, "kinetic_energy": "O 46%, V 35%, Mo 18%"}, {"frequency_cm-1": 263, "symmetry": "B3u (∥ a)", "relative_intensity": 51, "raman_active": false, "kinetic_energy": "O 81%, V 17%"}, {"frequency_cm-1": 268, "symmetry": "B1u (∥ c)", "relative_intensity": 0, "raman_active": false, "kinetic_energy": "O 58%, Mo 26%"}, {"frequency_cm-1": 273, "symmetry": "Au", "relative_intensity": null, "raman_active": false, "kinetic_energy": "O 51%, Mo 37%"}, {"frequency_cm-1": 288, "symmetry": "Ag", "relative_intensity": null, "raman_active": true, "kinetic_energy": "O 98%"}, {"frequency_cm-1": 292, "symmetry": "B3g", "relative_intensity": null, "raman_active": true, "kinetic_energy": "O 100%"}, {"frequency_cm-1": 294, "symmetry": "B1u (∥ c)", "relative_intensity": 16, "raman_active": false, "kinetic_energy": "O 88%"}, {"frequency_cm-1": 298, "symmetry": "B2u (∥ b)", "relative_intensity": 11, "raman_active": false, "kinetic_energy": "O 92%"}, {"frequency_cm-1": 300, "symmetry": "B2g", "relative_intensity": null, "raman_active": true, "kinetic_energy": "O 100%"}, {"frequency_cm-1": 301, "symmetry": "B1g", "relative_intensity": null, "raman_active": true, "kinetic_energy": "O 100%"}, {"frequency_cm-1": 303, "symmetry": "B3u (∥ a)", "relative_intensity": 89, "raman_active": false, "kinetic_energy": "O 73%, Mo 23%"}, {"frequency_cm-1": 307, "symmetry": "B1u (∥ c)", "relative_intensity": 100, "raman_active": false, "kinetic_energy": "O 61%, Mo 25%"}, {"frequency_cm-1": 331, "symmetry": "B1u (∥ c)", "relative_intensity": 21, "raman_active": false, "kinetic_energy": "O 91%"}, {"frequency_cm-1": 337, "symmetry": "B3u (∥ a)", "relative_intensity": 16, "raman_active": false, "kinetic_energy": "O 82%, V 16%"}, {"frequency_cm-1": 341, "symmetry": "Au", "relative_intensity": null, "raman_active": false, "kinetic_energy": "Mo 56%, V 23%, O 21%"}, {"frequency_cm-1": 343, "symmetry": "B2u (∥ b)", "relative_intensity": 34, "raman_active": false, "kinetic_energy": "O 67%, Mo 26%"}, {"frequency_cm-1": 350, "symmetry": "B1u (∥ c)", "relative_intensity": 12, "raman_active": false, "kinetic_energy": "Mo 55%, V 26%, O 19%"}, {"frequency_cm-1": 366, "symmetry": "B2u (∥ b)", "relative_intensity": 6, "raman_active": false, "kinetic_energy": "V 62%, Mo 31%"}, {"frequency_cm-1": 411, "symmetry": "B2g", "relative_intensity": null, "raman_active": true, "kinetic_energy": "O 100%"}, {"frequency_cm-1": 412, "symmetry": "B1g", "relative_intensity": null, "raman_active": true, "kinetic_energy": "O 100%"}, {"frequency_cm-1": 417, "symmetry": "Ag", "relative_intensity": null, "raman_active": true, "kinetic_energy": "O 100%"}, {"frequency_cm-1": 440, "symmetry": "B1u (∥ c)", "relative_intensity": 5, "raman_active": false, "kinetic_energy": "V 50%, O 39%"}, {"frequency_cm-1": 443, "symmetry": "B2g", "relative_intensity": null, "raman_active": true, "kinetic_energy": "O 100%"}, {"frequency_cm-1": 448, "symmetry": "Au", "relative_intensity": null, "raman_active": false, "kinetic_energy": "V 64%, O 29%"}, {"frequency_cm-1": 484, "symmetry": "B2u (∥ b)", "relative_intensity": 8, "raman_active": false, "kinetic_energy": "O 98%", "motion": "stretches V–O"}, {"frequency_cm-1": 500, "symmetry": "B1u (∥ c)", "relative_intensity": 61, "raman_active": false, "kinetic_energy": "O 57%, V 31%"}, {"frequency_cm-1": 510, "symmetry": "B2u (∥ b)", "relative_intensity": 0, "raman_active": false, "kinetic_energy": "O 97%", "motion": "stretches V–O and Mo–O"}, {"frequency_cm-1": 511, "symmetry": "B3u (∥ a)", "relative_intensity": 12, "raman_active": false, "kinetic_energy": "O 100%", "motion": "stretches V–O"}, {"frequency_cm-1": 531, "symmetry": "B3g", "relative_intensity": null, "raman_active": true, "kinetic_energy": "O 100%", "motion": "stretches V–O"}, {"frequency_cm-1": 553, "symmetry": "B1u (∥ c)", "relative_intensity": 92, "raman_active": false, "kinetic_energy": "O 98%", "motion": "stretches Mo–O and V–O"}, {"frequency_cm-1": 586, "symmetry": "B2u (∥ b)", "relative_intensity": 81, "raman_active": false, "kinetic_energy": "O 95%", "motion": "stretches Mo–O"}, {"frequency_cm-1": 595, "symmetry": "B3u (∥ a)", "relative_intensity": 99, "raman_active": false, "kinetic_energy": "O 95%", "motion": "stretches Mo–O"}, {"frequency_cm-1": 600, "symmetry": "B3g", "relative_intensity": null, "raman_active": true, "kinetic_energy": "O 100%", "motion": "stretches Mo–O and V–O"}, {"frequency_cm-1": 640, "symmetry": "B3g", "relative_intensity": null, "raman_active": true, "kinetic_energy": "O 100%", "motion": "stretches Mo–O"}, {"frequency_cm-1": 675, "symmetry": "Ag", "relative_intensity": null, "raman_active": true, "kinetic_energy": "O 99%", "motion": "stretches Mo–O and V–O"}, {"frequency_cm-1": 730, "symmetry": "B3g", "relative_intensity": null, "raman_active": true, "kinetic_energy": "O 100%", "motion": "stretches V–O"}]}}, "ground_state": {"method": "r²SCAN+U", "program": "our DFT code", "energy_above_hull_meV_per_atom": 19, "magnetic_order": "antiferromagnetic"}, "notes_on_the_results": {"notes": ["Those differ slightly, which adds to the error of any difference between the runs, and can by itself fail a check.", "HSE06 gave no electronic permittivity. One of its runs stopped before its end. So PBEsol stood in for HSE06, with a U of 4.38 eV on Mo and 2.4 eV on V. In our tests PBEsol+U's value was 8 to 34% above HSE06's in seven magnets, and 81% in one with a narrow gap, so it doesn't compare well with another crystal's in HSE06.", "The second strongest line, at 595 cm⁻¹, is 99% as strong as the strongest, so a small error could make them change places. No line or strength counts as a value, since the structure is unstable.", "The Born charges, as means over directions and each element's atoms, are 2.54 for Sr, 6.97 for V, 5.77 for Mo and −2.97 for O. A line's dipole needn't follow from the mean Born charges, since their principal values run from 5.87 to 8.99 for V, from 4.08 to 6.91 for Mo and from −5.93 to −1.28 for O.", "An imaginary frequency means that in r²SCAN+U the crystal would distort along that vibration. Moving the atoms along the vibration at 2533i cm⁻¹ would lower the space group to C2/m.", "The remaining notes are on the crystal's structure and ground state.", "The crystal's relaxation began in space group Pmna with 20 atoms in the primitive cell, and didn't keep that symmetry.", "Another structure of this formula, one built by analogy with a form of Sr₂MnMoO₆, in space group I4/m, lies 12 meV per atom below the crystal.", "The lowest calculated mixture of competing phases rests on the fitted energy of Mo, with which that metal's compounds are usually off by 0.1 eV for each of its atoms, and seldom by over 0.3. Alloys and other metal-rich compounds of Mo are left out in r²SCAN+U, and one of them might lower the mixture."]}, "run_times": {"this_property": ["Our DFT code, r²SCAN+U finite-difference Γ-point phonons with their ground state (40 atoms, 90 k-points, spin-polarised): 2.7 h on 16 vCPUs (Intel Xeon).", "Our DFT code, r²SCAN+U single point with Berry-phase polarisation, 31 runs (40 atoms, 5×5×5 k-mesh, spin-polarised): 35 s to 9.8 min each on 16 vCPUs, summing to 3.3 h.", "Our DFT code, HSE06 single point (40 atoms, 3×3×3 k-mesh, spin-polarised): 5.8 h on 16 vCPUs (Intel Xeon).", "Our DFT code, HSE06 DFPT permittivity and Born charges with their ground state, unfinished (40 atoms, 3×3×3 k-mesh, spin-polarised): 15 h on 32 vCPUs (Intel Xeon).", "Our DFT code, PBEsol+U single point, 4 runs (40 atoms, spin-polarised): from 12 s (3×3×3 k-mesh) to 35 s (90 k-points) on 16 vCPUs (AMD EPYC), summing to 73 s.", "Our DFT code, PBEsol+U search for the lowest filling of the orbitals (40 atoms, 8 k-points, spin-polarised, light settings): 4.4 min on 4 vCPUs (AMD EPYC).", "Our DFT code, PBEsol+U single point (40 atoms, 3×3×3 k-mesh, spin-polarised): 29 s on 16 vCPUs (Intel Xeon).", "Our DFT code, PBEsol+U single point with band energies, 3 runs (40 atoms, 90 k-points, spin-polarised): from 19 s (bands at 10 k-points) to 3.2 min (bands at 115 k-points) on 16 vCPUs, summing to 4.0 min.", "Our DFT code, PBEsol+U DFPT permittivity and Born charges with their ground state (40 atoms, 90 k-points, further k-points of its own for the field's response, spin-polarised): 8.6 min on 16 vCPUs (AMD EPYC).", "Together these used 674 vCPU-hours."]}}